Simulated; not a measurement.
{"formula": "BaAgScTe2Se", "space_group": "Cmcm", "property": "infrared spectrum", "method": {"name": "r²SCAN+rVV10, from the harmonic vibrations at Γ and the Born charges, with the response to a field in r²SCAN", "program": "dft", "known_error": "In our tests of r²SCAN on 200 measured infrared and Raman lines of 41 crystals, half of the frequencies were within 1.6% and nine in ten within 7%, soft ones worst, but no intensity was compared with a measurement."}, "notes": ["By symmetry, the optical modes are 5Ag + 4B1g + B2g + 5B3g, seen in Raman spectra alone; 6B1u + 6B2u + 4B3u, seen in infrared spectra alone; and 2Au, seen in neither.", "Only a few kinds of bond are examined in naming a mode's motion, so it may also stretch others.", "The lines are at their harmonic, transverse frequencies, and a negative one is imaginary. Stability away from Γ wasn't calculated. Intensities are areas, averaged over directions and for a mole of the formula as it's written. A relative one has the largest as 100, and is null where symmetry forbids the line. Brackets give the direction of the field that is absorbed. Only the main shares of the kinetic energy are given.", "The values leave out spin–orbit coupling.", "The remaining notes are on the crystal's structure and ground state.", "r²SCAN+rVV10 puts Cu's and Ag's filled d levels too high, so such a compound's gap is typically 0.6 to 1.1 eV too narrow, and can close.", "With spin–orbit coupling a gap in r²SCAN+rVV10 is usually too narrow, so it needn't be nearer the real one than the gap without."], "caution": "Some of these results are doubtful; see the notes after them.", "values": {"infrared_active_lines": 16, "strongest_line_cm-1": 143, "its_intensity_km_per_mol": 608, "total_intensity_km_per_mol": 1881, "highest_polar_longitudinal_frequency_cm-1": 237, "lines": [{"frequency_cm-1": -14, "symmetry": "B1u (∥ c)", "relative_intensity": 63, "raman_active": false, "kinetic_energy": "Sc 69%, Te 20%"}, {"frequency_cm-1": 43, "symmetry": "B1g", "relative_intensity": null, "raman_active": true, "kinetic_energy": "Ag 64%, Se 21%, Ba 15%"}, {"frequency_cm-1": 48, "symmetry": "B3u (∥ a)", "relative_intensity": 0, "raman_active": false, "kinetic_energy": "Ag 55%, Te 32%"}, {"frequency_cm-1": 51, "symmetry": "Au", "relative_intensity": null, "raman_active": false, "kinetic_energy": "Te 88%"}, {"frequency_cm-1": 56, "symmetry": "B3g", "relative_intensity": null, "raman_active": true, "kinetic_energy": "Ag 54%, Te 32%"}, {"frequency_cm-1": 58, "symmetry": "Ag", "relative_intensity": null, "raman_active": true, "kinetic_energy": "Ag 50%, Ba 19%, Se 17%"}, {"frequency_cm-1": 60, "symmetry": "B1u (∥ c)", "relative_intensity": 10, "raman_active": false, "kinetic_energy": "Te 48%, Sc 30%, Ag 21%"}, {"frequency_cm-1": 62, "symmetry": "B1g", "relative_intensity": null, "raman_active": true, "kinetic_energy": "Ba 57%, Te 32%"}, {"frequency_cm-1": 73, "symmetry": "Ag", "relative_intensity": null, "raman_active": true, "kinetic_energy": "Ba 70%, Te 20%"}, {"frequency_cm-1": 77, "symmetry": "B2u (∥ b)", "relative_intensity": 2, "raman_active": false, "kinetic_energy": "Te 57%, Ag 36%"}, {"frequency_cm-1": 81, "symmetry": "B3u (∥ a)", "relative_intensity": 4, "raman_active": false, "kinetic_energy": "Ba 77%"}, {"frequency_cm-1": 81, "symmetry": "B1u (∥ c)", "relative_intensity": 26, "raman_active": false, "kinetic_energy": "Se 73%, Ba 15%"}, {"frequency_cm-1": 87, "symmetry": "B2g", "relative_intensity": null, "raman_active": true, "kinetic_energy": "Te 100%"}, {"frequency_cm-1": 89, "symmetry": "B2u (∥ b)", "relative_intensity": 23, "raman_active": false, "kinetic_energy": "Ba 71%"}, {"frequency_cm-1": 90, "symmetry": "B3g", "relative_intensity": null, "raman_active": true, "kinetic_energy": "Ba 54%, Te 42%"}, {"frequency_cm-1": 96, "symmetry": "B1u (∥ c)", "relative_intensity": 7, "raman_active": false, "kinetic_energy": "Ba 56%, Ag 23%, Te 19%"}, {"frequency_cm-1": 97, "symmetry": "B1g", "relative_intensity": null, "raman_active": true, "kinetic_energy": "Te 68%, Ba 27%"}, {"frequency_cm-1": 98, "symmetry": "B3g", "relative_intensity": null, "raman_active": true, "kinetic_energy": "Se 39%, Te 31%, Ba 23%"}, {"frequency_cm-1": 118, "symmetry": "Ag", "relative_intensity": null, "raman_active": true, "kinetic_energy": "Te 91%"}, {"frequency_cm-1": 129, "symmetry": "B2u (∥ b)", "relative_intensity": 0, "raman_active": false, "kinetic_energy": "Te 44%, Sc 39%"}, {"frequency_cm-1": 132, "symmetry": "B3g", "relative_intensity": null, "raman_active": true, "kinetic_energy": "Se 52%, Te 33%"}, {"frequency_cm-1": 143, "symmetry": "B3u (∥ a)", "relative_intensity": 100, "raman_active": false, "kinetic_energy": "Sc 80%, Te 16%"}, {"frequency_cm-1": 143, "symmetry": "Au", "relative_intensity": null, "raman_active": false, "kinetic_energy": "Sc 88%"}, {"frequency_cm-1": 147, "symmetry": "Ag", "relative_intensity": null, "raman_active": true, "kinetic_energy": "Ag 40%, Te 36%, Se 24%", "motion": "stretches Ag–Te and Ag–Se"}, {"frequency_cm-1": 149, "symmetry": "B2u (∥ b)", "relative_intensity": 2, "raman_active": false, "kinetic_energy": "Se 76%"}, {"frequency_cm-1": 154, "symmetry": "B1u (∥ c)", "relative_intensity": 7, "raman_active": false, "kinetic_energy": "Te 55%, Ag 32%", "motion": "stretches Ag–Te"}, {"frequency_cm-1": 156, "symmetry": "B3g", "relative_intensity": null, "raman_active": true, "kinetic_energy": "Te 62%, Ag 32%", "motion": "stretches Ag–Te"}, {"frequency_cm-1": 157, "symmetry": "Ag", "relative_intensity": null, "raman_active": true, "kinetic_energy": "Se 58%, Te 38%"}, {"frequency_cm-1": 172, "symmetry": "B2u (∥ b)", "relative_intensity": 2, "raman_active": false, "kinetic_energy": "Sc 57%, Te 24%"}, {"frequency_cm-1": 179, "symmetry": "B1g", "relative_intensity": null, "raman_active": true, "kinetic_energy": "Se 78%, Ag 21%", "motion": "stretches Ag–Se"}, {"frequency_cm-1": 182, "symmetry": "B3u (∥ a)", "relative_intensity": 27, "raman_active": false, "kinetic_energy": "Se 74%, Ag 20%", "motion": "stretches Ag–Se"}, {"frequency_cm-1": 208, "symmetry": "B1u (∥ c)", "relative_intensity": 5, "raman_active": false, "kinetic_energy": "Sc 89%"}, {"frequency_cm-1": 219, "symmetry": "B2u (∥ b)", "relative_intensity": 31, "raman_active": false, "kinetic_energy": "Sc 87%"}]}, "structure": {"cell": {"a": 4.347, "b": 14.564, "c": 10.768}, "sites": [["Ag", "4c", 0, 0.472, 0.25], ["Ba", "4c", 0, 0.7425, 0.25], ["Sc", "4a", 0, 0, 0], ["Te", "8f", 0, 0.3635, 0.0432], ["Se", "4c", 0, 0.0722, 0.25]], "relaxed_in": "r²SCAN+rVV10", "starting_structure": "a calculated one from the Open Quantum Materials Database"}, "ground_state": {"method": "r²SCAN+rVV10", "program": "dft", "energy_above_hull_meV_per_atom": 46, "magnetic_order": "none"}, "notes_on_the_results": {"notes": ["The Born charges, as means over directions and each element's atoms, are 0.57 for Ag, 2.95 for Ba, 4.01 for Sc, −2.47 for Te and −2.59 for Se. A line's dipole needn't follow from the mean Born charges, since their principal values run from 2.43 to 3.62 for Ba, from 2.51 to 5.06 for Sc, from −3.04 to −1.91 for Te and from −3.62 to −2.05 for Se.", "The lowest vibration at Γ, at 14i cm⁻¹, is too near zero to tell whether the crystal would distort."]}, "run_times": {"this_property": ["r²SCAN+rVV10 finite-difference Γ-point phonons with their ground state, 2 runs (12 atoms): 1.7 min (80 k-points) and 5.2 min (288 k-points) on 16 vCPUs (AMD EPYC).", "r²SCAN DFPT permittivity and Born charges with their ground state (12 atoms, 80 k-points, 675-point k-mesh for the density and further k-points of its own for the field's response): 3.0 min on 16 vCPUs (AMD EPYC).", "Together these used 2.6 vCPU-hours."]}}